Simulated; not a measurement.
{"material": "amorphous Si₀.₉Al₀.₁O₁.₆₇N₀.₁₉ on InP", "family": "amorphous insulators on silicon, germanium and other cubic channels", "design": {"channel": "InP", "host": "Si", "guest": "Al", "share": 0.1, "nitrogen": 0.1}, "what": "one periodic stack of amorphous Si₀.₉Al₀.₁O₁.₆₇N₀.₁₉ and InP(001), with two interfaces", "formula": "Al6In48N12O107P40Si52", "method": "A stack is periodic, with two abrupt interfaces on InP(001), and has no native oxide, interlayer, hydrogen or fixed charge. Both of the channel's faces end in In. The insulator has just enough extra anions to take the electrons of the faces' cut bonds. The insulator was melted and quenched between the faces by the learned potential PET-MAD, with every mass set to 25 u, under restraints that keep the channel whole, its back bonds free of anions, the anions apart and the film unpolarised. Then r²SCAN relaxed it for up to about eight steps at one k-point, with the channel's inner planes held, and lined up the two sides by the potentials at their atoms. The insulator's edges are medians over 6 cells of the glass alone, which PET-MAD quenched and r²SCAN relaxed. They are from PBE0 with 1/ε∞ of exact exchange, in one snapshot of PET-MAD's zero-point and 300 K vibrations. The channel's edges are HSE06's at r²SCAN's lattice, with the valence edge raised as spin–orbit coupling raises r²SCAN's. The code is our DFT code, but for the channel's lattice and spin–orbit shift and the glass's ε∞, which are VASP's.", "check_against_measurements": {"summary": "This method failed its check, against internal photoemission from one group on 12 channels and photoemission from seven groups on silicon. Between channels, a change in the insulator's conduction edge over the channel's valence edge was 0.68 eV off (root mean square), where 0.5 was allowed and predicting no change gives 0.70. A change of insulator was 0.69 eV off for electrons, against 0.64, and 0.87 for holes, against 0.92. Without silica, both were about twice as far off as predicting no change. Against internal photoemission, the conduction edges of insulators other than silica lay 0.5 eV too low on silicon, on average, and 0.5 eV too high on germanium. Barriers for holes were 0.7 eV too high on average, and Al₂O₃'s and HfO₂'s on silicon 0.9 to 2.3 eV too high. Nine of the alloy channels weren't compared, SiGe among them. The channel's gap, which the barrier for electrons subtracts, is unchecked, as are the density, the permittivity and the bonds.", "properties": {}}, "caveats": ["The potential feels no long-range field, and it sets where the ions near the interface end up, and so the interface's dipole. Melting eight pairs again in r²SCAN moved their mean barriers by up to 0.7 eV, and the standard errors leave that out.", "A stack has a gap if r²SCAN gives it over 0.3 eV at its one k-point. The others are averaged in, and the mean is unsound if they are the majority.", "By our own rule, a cell is partly crystallised if its cations' strongest Bragg peak is over half a perfect crystal's. Glassy ones have 0.15 to 0.4 of it, and some lie between.", "The hybrid's gaps of these glasses can miss those of real films by about 2 eV either way. Silica's is 9.9 eV against a measured 8.9 (Afanas'ev and Stesmans, 2000)."], "this_stack": {"electron_barrier_ev": 4.454, "hole_barrier_ev": 2.308, "r2scan_gap_at_one_k_point_ev": 0.718}, "mean_of_all_stacks": {"electron_barrier_ev": 4.374, "hole_barrier_ev": 2.39, "percent_with_a_gap": 50.0}, "partly_crystallised": false, "strongest_bragg_peak_of_the_cations": 0.144, "mean_atom_of_the_channel_faces": {"bonds_to_insulator_anions": 2.062, "bonds_to_insulator_cations": 0.188, "bonds_along_the_face": 0.0, "share_with_under_four_bonds": 0.062}, "largest_force_left_ev_angstrom": 0.133, "quench_ps": 13.8, "structure_from_learned_potential": {"lattice_angstrom": [[11.81, 0.0, 0.0], [0.0, 11.81, 0.0], [0.0, 0.0, 34.515]], "sites_fractional": [["In", 0.9903, 0.9717, 0.4319], ["In", 0.2778, 0.3088, 0.441], ["In", 0.0204, 0.5187, 0.4301], ["In", 0.2814, 0.7661, 0.4234], ["In", 0.4983, 0.0139, 0.4374], ["In", 0.7222, 0.2214, 0.4235], ["In", 0.4961, 0.5114, 0.4304], ["In", 0.7534, 0.7372, 0.4107], ["P", 0.1363, 0.3821, 0.389], ["P", 0.3696, 0.1389, 0.3937], ["P", 0.1386, 0.8865, 0.3859], ["P", 0.387, 0.6301, 0.381], ["P", 0.6203, 0.3786, 0.3878], ["P", 0.8841, 0.1214, 0.3895], ["P", 0.6212, 0.8867, 0.387], ["P", 0.8866, 0.6061, 0.3788], ["In", 0.0064, 0.2552, 0.345], ["In", 0.2593, 0.0148, 0.3442], ["In", 0.0087, 0.7556, 0.3433], ["In", 0.2522, 0.5039, 0.3422], ["In", 0.4954, 0.2471, 0.3449], ["In", 0.7531, 0.0032, 0.3427], ["In", 0.5072, 0.759, 0.3408], ["In", 0.7444, 0.4905, 0.3411], ["P", 0.125, 0.125, 0.2994], ["P", 0.375, 0.375, 0.2994], ["P", 0.125, 0.625, 0.2994], ["P", 0.375, 0.875, 0.2994], ["P", 0.625, 0.125, 0.2994], ["P", 0.875, 0.375, 0.2994], ["P", 0.625, 0.625, 0.2994], ["P", 0.875, 0.875, 0.2994], ["In", 0.0, 0.0, 0.2566], ["In", 0.25, 0.25, 0.2566], ["In", 0.0, 0.5, 0.2566], ["In", 0.25, 0.75, 0.2566], ["In", 0.5, 0.0, 0.2566], ["In", 0.75, 0.25, 0.2566], ["In", 0.5, 0.5, 0.2566], ["In", 0.75, 0.75, 0.2566], ["P", 0.125, 0.375, 0.2139], ["P", 0.375, 0.125, 0.2139], ["P", 0.125, 0.875, 0.2139], ["P", 0.375, 0.625, 0.2139], ["P", 0.625, 0.375, 0.2139], ["P", 0.875, 0.125, 0.2139], ["P", 0.625, 0.875, 0.2139], ["P", 0.875, 0.625, 0.2139], ["In", 0.0, 0.25, 0.1711], ["In", 0.25, 0.0, 0.1711], ["In", 0.0, 0.75, 0.1711], ["In", 0.25, 0.5, 0.1711], ["In", 0.5, 0.25, 0.1711], ["In", 0.75, 0.0, 0.1711], ["In", 0.5, 0.75, 0.1711], ["In", 0.75, 0.5, 0.1711], ["P", 0.125, 0.125, 0.1283], ["P", 0.375, 0.375, 0.1283], ["P", 0.125, 0.625, 0.1283], ["P", 0.375, 0.875, 0.1283], ["P", 0.625, 0.125, 0.1283], ["P", 0.875, 0.375, 0.1283], ["P", 0.625, 0.625, 0.1283], ["P", 0.875, 0.875, 0.1283], ["In", 0.0039, 0.9946, 0.0854], ["In", 0.2464, 0.2572, 0.0861], ["In", 0.0029, 0.497, 0.0806], ["In", 0.259, 0.7395, 0.0888], ["In", 0.5041, 0.9963, 0.0907], ["In", 0.7646, 0.2373, 0.0856], ["In", 0.5062, 0.4958, 0.0848], ["In", 0.7622, 0.7387, 0.0855], ["P", 0.1353, 0.3705, 0.0348], ["P", 0.3885, 0.1313, 0.0522], ["P", 0.1486, 0.8743, 0.0483], ["P", 0.3777, 0.6251, 0.0418], ["P", 0.6476, 0.3742, 0.0461], ["P", 0.8838, 0.1111, 0.0378], ["P", 0.6272, 0.8709, 0.0505], ["P", 0.8871, 0.6331, 0.0342], ["In", 0.042, 0.2074, 0.9944], ["In", 0.2776, 0.0101, 0.0088], ["In", 0.0527, 0.7484, 0.9997], ["In", 0.2654, 0.5012, 0.993], ["In", 0.5363, 0.228, 0.0114], ["In", 0.7447, 0.9786, 0.0023], ["In", 0.4797, 0.7882, 0.0077], ["In", 0.75, 0.4998, 0.9952], ["O", 0.2319, 0.1983, 0.7223], ["O", 0.4055, 0.2883, 0.6722], ["O", 0.2066, 0.5654, 0.7215], ["O", 0.6575, 0.6725, 0.63], ["Si", 0.4666, 0.9847, 0.6741], ["O", 0.8731, 0.5082, 0.6385], ["O", 0.4749, 0.1144, 0.9196], ["Si", 0.5052, 0.096, 0.5315], ["O", 0.6793, 0.7038, 0.7614], ["O", 0.0067, 0.053, 0.8303], ["Si", 0.6945, 0.4127, 0.728], ["Si", 0.5829, 0.1768, 0.7219], ["O", 0.9788, 0.4295, 0.9073], ["O", 0.8302, 0.0596, 0.6962], ["Si", 0.8981, 0.3844, 0.5126], ["Si", 0.3189, 0.5014, 0.5093], ["O", 0.0143, 0.8468, 0.86], ["O", 0.8949, 0.6663, 0.8833], ["Si", 0.3769, 0.6447, 0.8776], ["O", 0.1076, 0.669, 0.8928], ["O", 0.7719, 0.0592, 0.6257], ["Si", 0.7828, 0.2574, 0.7785], ["Si", 0.0845, 0.3861, 0.8806], ["O", 0.2682, 0.6967, 0.5849], ["O", 0.8142, 0.4369, 0.7064], ["O", 0.7838, 0.7463, 0.4792], ["Si", 0.1894, 0.8006, 0.5676], ["Si", 0.496, 0.3888, 0.6811], ["O", 0.5955, 0.5191, 0.9693], ["O", 0.6256, 0.5292, 0.7226], ["O", 0.8447, 0.6784, 0.567], ["Al", 0.764, 0.757, 0.648], ["Si", 0.7676, 0.6193, 0.8797], ["Al", 0.0016, 0.1998, 0.8236], ["Si", 0.4413, 0.7529, 0.713], ["Si", 0.6727, 0.6679, 0.4883], ["Al", 0.1123, 0.2165, 0.6083], ["O", 0.2291, 0.0382, 0.7719], ["N", 0.6043, 0.3181, 0.7066], ["O", 0.3519, 0.6831, 0.6858], ["O", 0.8208, 0.0998, 0.5043], ["Si", 0.9171, 0.7839, 0.477], ["O", 0.7553, 0.5751, 0.8352], ["O", 0.4149, 0.479, 0.7046], ["O", 0.6278, 0.1524, 0.5391], ["Si", 0.5497, 0.9224, 0.8054], ["Si", 0.3929, 0.6741, 0.5666], ["O", 0.573, 0.7916, 0.8189], ["O", 0.4293, 0.2714, 0.969], ["O", 0.152, 0.6666, 0.4497], ["Si", 0.961, 0.7149, 0.5934], ["Si", 0.1107, 0.5512, 0.8075], ["O", 0.5822, 0.7479, 0.5074], ["O", 0.6486, 0.0066, 0.824], ["O", 0.9234, 0.4585, 0.4752], ["O", 0.7298, 0.5085, 0.9057], ["O", 0.8335, 0.0163, 0.7693], ["O", 0.452, 0.9149, 0.6319], ["O", 0.8597, 0.3913, 0.9717], ["O", 0.092, 0.3901, 0.6972], ["O", 0.6068, 0.0768, 0.9793], ["O", 0.5087, 0.9856, 0.5019], ["Si", 0.6749, 0.4768, 0.8145], ["Si", 0.0784, 0.9683, 0.8549], ["Si", 0.5184, 0.0145, 0.9481], ["O", 0.5528, 0.4625, 0.6455], ["Si", 0.0097, 0.7114, 0.8629], ["Si", 0.6993, 0.0326, 0.7792], ["O", 0.9708, 0.2243, 0.9427], ["O", 0.1895, 0.3981, 0.9128], ["N", 0.9481, 0.9153, 0.4897], ["O", 0.5804, 0.917, 0.9225], ["O", 0.261, 0.913, 0.5826], ["O", 0.7996, 0.3006, 0.9022], ["O", 0.7771, 0.3148, 0.5083], ["Si", 0.0849, 0.5033, 0.7238], ["O", 0.2544, 0.8203, 0.7844], ["N", 0.1809, 0.2087, 0.5627], ["Si", 0.3204, 0.4329, 0.9061], ["O", 0.7186, 0.8815, 0.6672], ["Si", 0.1464, 0.1369, 0.7536], ["Si", 0.7547, 0.1927, 0.5307], ["Si", 0.7284, 0.0163, 0.6682], ["N", 0.126, 0.8374, 0.949], ["O", 0.7425, 0.8372, 0.9653], ["O", 0.9943, 0.6867, 0.4986], ["O", 0.3858, 0.3156, 0.8956], ["N", 0.4376, 0.7064, 0.7618], ["O", 0.0312, 0.6575, 0.8207], ["O", 0.6141, 0.1332, 0.454], ["Si", 0.105, 0.2155, 0.521], ["O", 0.8541, 0.2357, 0.8171], ["N", 0.1435, 0.0672, 0.976], ["O", 0.4362, 0.8131, 0.5581], ["O", 0.4745, 0.6092, 0.5954], ["N", 0.7239, 0.394, 0.7765], ["N", 0.204, 0.2593, 0.4903], ["Si", 0.1179, 0.976, 0.9412], ["O", 0.2482, 0.4834, 0.6538], ["O", 0.6466, 0.3865, 0.849], ["Si", 0.8737, 0.1014, 0.5977], ["O", 0.3224, 0.5213, 0.8703], ["O", 0.5929, 0.3174, 0.9191], ["Si", 0.9297, 0.0252, 0.5193], ["O", 0.7849, 0.6575, 0.6918], ["Si", 0.3988, 0.9249, 0.5886], ["O", 0.2109, 0.9526, 0.8422], ["O", 0.1639, 0.6345, 0.9679], ["O", 0.4485, 0.1699, 0.733], ["O", 0.2359, 0.5989, 0.7965], ["O", 0.502, 0.6134, 0.8958], ["N", 0.6687, 0.1665, 0.7634], ["O", 0.6963, 0.7269, 0.8983], ["O", 0.7178, 0.5666, 0.5153], ["O", 0.8177, 0.2051, 0.5723], ["Si", 0.1332, 0.6702, 0.4965], ["O", 0.9263, 0.7951, 0.4296], ["O", 0.3894, 0.6187, 0.5237], ["O", 0.1905, 0.777, 0.5202], ["O", 0.3761, 0.7117, 0.8374], ["O", 0.0663, 0.3758, 0.6187], ["O", 0.0981, 0.2221, 0.7853], ["O", 0.5674, 0.7238, 0.6971], ["O", 0.2, 0.2496, 0.6483], ["N", 0.3771, 0.5052, 0.9461], ["O", 0.0581, 0.49, 0.7695], ["O", 0.0434, 0.0962, 0.5098], ["Si", 0.2797, 0.9471, 0.8013], ["Si", 0.4717, 0.2537, 0.9251], ["Si", 0.3502, 0.186, 0.699], ["Si", 0.6911, 0.3772, 0.8932], ["O", 0.3102, 0.72, 0.9116], ["Si", 0.591, 0.5632, 0.6155], ["O", 0.906, 0.0029, 0.5652], ["O", 0.4171, 0.9569, 0.8097], ["O", 0.9017, 0.7618, 0.6318], ["N", 0.3633, 0.458, 0.4645], ["Al", 0.3004, 0.2677, 0.534], ["O", 0.8724, 0.2286, 0.7432], ["O", 0.6043, 0.9421, 0.7615], ["O", 0.4191, 0.1915, 0.5201], ["O", 0.0358, 0.6019, 0.5945], ["O", 0.0341, 0.0752, 0.7333], ["O", 0.8804, 0.4625, 0.5554], ["O", 0.4582, 0.0346, 0.5711], ["Si", 0.9028, 0.3369, 0.931], ["O", 0.4229, 0.9441, 0.9755], ["Si", 0.5641, 0.688, 0.7878], ["O", 0.9971, 0.3037, 0.5267], ["Si", 0.3072, 0.5527, 0.69], ["Al", 0.97, 0.4753, 0.6019], ["O", 0.0576, 0.8079, 0.5797], ["O", 0.5658, 0.5578, 0.8041], ["O", 0.5428, 0.7209, 0.9555], ["O", 0.6798, 0.509, 0.5844], ["O", 0.0896, 0.0193, 0.8995], ["Si", 0.8983, 0.0937, 0.7349], ["O", 0.9871, 0.1443, 0.6181], ["O", 0.1108, 0.4678, 0.844], ["O", 0.6354, 0.6212, 0.4459], ["Si", 0.7769, 0.5622, 0.5573], ["Si", 0.8702, 0.5404, 0.6831], ["Al", 0.4712, 0.8403, 0.5043], ["O", 0.3946, 0.8468, 0.4606], ["O", 0.3347, 0.4098, 0.5429], ["Si", 0.5044, 0.5792, 0.9422], ["Si", 0.3217, 0.7047, 0.7933], ["N", 0.5944, 0.0647, 0.6851], ["O", 0.9863, 0.5795, 0.7036], ["O", 0.4315, 0.8879, 0.7063], ["Si", 0.6483, 0.8009, 0.9336], ["O", 0.1842, 0.5506, 0.5115], ["Si", 0.6668, 0.6571, 0.7179], ["Si", 0.1586, 0.3767, 0.6558], ["O", 0.3601, 0.0714, 0.6732], ["O", 0.0597, 0.2635, 0.8646], ["Si", 0.1808, 0.7161, 0.9285]]}, "structure_after_r2scan": {"lattice_angstrom": [[11.81, 0.0, 0.0], [0.0, 11.81, 0.0], [0.0, 0.0, 34.515]], "sites_fractional": [["In", 0.9841, 0.9756, 0.4331], ["In", 0.2669, 0.3021, 0.4383], ["In", 0.0099, 0.5165, 0.4296], ["In", 0.2721, 0.765, 0.421], ["In", 0.4917, 0.0127, 0.4352], ["In", 0.7225, 0.2303, 0.4289], ["In", 0.4855, 0.5071, 0.4285], ["In", 0.7444, 0.7378, 0.4078], ["P", 0.1278, 0.3835, 0.3873], ["P", 0.3644, 0.1396, 0.3923], ["P", 0.1314, 0.8902, 0.3858], ["P", 0.3804, 0.6295, 0.3796], ["P", 0.619, 0.3781, 0.3882], ["P", 0.8788, 0.1256, 0.3913], ["P", 0.6153, 0.8892, 0.3856], ["P", 0.8817, 0.6072, 0.378], ["In", 0.003, 0.2529, 0.3452], ["In", 0.2572, 0.0132, 0.3439], ["In", 0.0067, 0.7553, 0.3438], ["In", 0.2487, 0.5015, 0.3418], ["In", 0.4964, 0.2465, 0.3455], ["In", 0.7531, 0.0051, 0.3437], ["In", 0.5048, 0.7569, 0.3407], ["In", 0.742, 0.4886, 0.3411], ["P", 0.125, 0.125, 0.2994], ["P", 0.375, 0.375, 0.2994], ["P", 0.125, 0.625, 0.2994], ["P", 0.375, 0.875, 0.2994], ["P", 0.625, 0.125, 0.2994], ["P", 0.875, 0.375, 0.2994], ["P", 0.625, 0.625, 0.2994], ["P", 0.875, 0.875, 0.2994], ["In", 0.0, 0.0, 0.2566], ["In", 0.25, 0.25, 0.2566], ["In", 0.0, 0.5, 0.2566], ["In", 0.25, 0.75, 0.2566], ["In", 0.5, 0.0, 0.2566], ["In", 0.75, 0.25, 0.2566], ["In", 0.5, 0.5, 0.2566], ["In", 0.75, 0.75, 0.2566], ["P", 0.125, 0.375, 0.2139], ["P", 0.375, 0.125, 0.2139], ["P", 0.125, 0.875, 0.2139], ["P", 0.375, 0.625, 0.2139], ["P", 0.625, 0.375, 0.2139], ["P", 0.875, 0.125, 0.2139], ["P", 0.625, 0.875, 0.2139], ["P", 0.875, 0.625, 0.2139], ["In", 0.0, 0.25, 0.1711], ["In", 0.25, 0.0, 0.1711], ["In", 0.0, 0.75, 0.1711], ["In", 0.25, 0.5, 0.1711], ["In", 0.5, 0.25, 0.1711], ["In", 0.75, 0.0, 0.1711], ["In", 0.5, 0.75, 0.1711], ["In", 0.75, 0.5, 0.1711], ["P", 0.125, 0.125, 0.1283], ["P", 0.375, 0.375, 0.1283], ["P", 0.125, 0.625, 0.1283], ["P", 0.375, 0.875, 0.1283], ["P", 0.625, 0.125, 0.1283], ["P", 0.875, 0.375, 0.1283], ["P", 0.625, 0.625, 0.1283], ["P", 0.875, 0.875, 0.1283], ["In", 0.9996, 0.9974, 0.0845], ["In", 0.2437, 0.2588, 0.0852], ["In", 0.9989, 0.498, 0.0798], ["In", 0.2561, 0.7417, 0.0881], ["In", 0.5012, 0.9986, 0.0897], ["In", 0.7604, 0.2403, 0.0842], ["In", 0.5027, 0.4977, 0.0843], ["In", 0.7593, 0.741, 0.0847], ["P", 0.127, 0.3679, 0.0331], ["P", 0.3804, 0.1285, 0.0501], ["P", 0.1411, 0.8728, 0.0469], ["P", 0.3709, 0.6234, 0.0403], ["P", 0.6381, 0.373, 0.0437], ["P", 0.8755, 0.1091, 0.0354], ["P", 0.62, 0.8696, 0.0485], ["P", 0.8772, 0.6306, 0.0326], ["In", 0.0304, 0.2071, 0.9908], ["In", 0.2646, 0.0087, 0.0065], ["In", 0.042, 0.7472, 0.9986], ["In", 0.2552, 0.5005, 0.9912], ["In", 0.5243, 0.2275, 0.0083], ["In", 0.7318, 0.9767, 0.9985], ["In", 0.4712, 0.7861, 0.0056], ["In", 0.733, 0.5005, 0.9921], ["O", 0.2044, 0.1905, 0.7178], ["O", 0.3789, 0.2838, 0.6691], ["O", 0.1808, 0.5691, 0.7157], ["O", 0.6341, 0.6635, 0.6267], ["Si", 0.4419, 0.9817, 0.6702], ["O", 0.8487, 0.5059, 0.6337], ["O", 0.4544, 0.1124, 0.918], ["Si", 0.4787, 0.0954, 0.5276], ["O", 0.657, 0.6959, 0.7581], ["O", 0.9809, 0.0463, 0.828], ["Si", 0.6689, 0.4093, 0.7237], ["Si", 0.557, 0.1729, 0.7181], ["O", 0.9584, 0.4265, 0.902], ["O", 0.8065, 0.0459, 0.6923], ["Si", 0.8738, 0.3806, 0.5085], ["Si", 0.3009, 0.4955, 0.5056], ["O", 0.9938, 0.8407, 0.8579], ["O", 0.8727, 0.6605, 0.8791], ["Si", 0.3554, 0.6411, 0.8741], ["O", 0.0847, 0.6628, 0.8917], ["O", 0.7463, 0.0681, 0.6222], ["Si", 0.7581, 0.2526, 0.774], ["Si", 0.0644, 0.3802, 0.8762], ["O", 0.2422, 0.6932, 0.5803], ["O", 0.7876, 0.4325, 0.7011], ["O", 0.7685, 0.7443, 0.4753], ["Si", 0.1638, 0.7973, 0.5633], ["Si", 0.4693, 0.3844, 0.6778], ["O", 0.5772, 0.519, 0.9658], ["O", 0.6002, 0.5258, 0.717], ["O", 0.8168, 0.675, 0.5607], ["Al", 0.7383, 0.7522, 0.6437], ["Si", 0.7452, 0.6151, 0.8756], ["Al", 0.9768, 0.1926, 0.8202], ["Si", 0.4195, 0.7502, 0.7092], ["Si", 0.6554, 0.6684, 0.4842], ["Al", 0.0888, 0.2191, 0.6034], ["O", 0.2026, 0.0301, 0.7674], ["N", 0.5778, 0.3144, 0.7028], ["O", 0.3337, 0.6795, 0.6808], ["O", 0.7849, 0.0819, 0.5025], ["Si", 0.9016, 0.7832, 0.4742], ["O", 0.7319, 0.5708, 0.8311], ["O", 0.3881, 0.4745, 0.7013], ["O", 0.5962, 0.1619, 0.5357], ["Si", 0.5245, 0.9166, 0.8014], ["Si", 0.3679, 0.6718, 0.5629], ["O", 0.5498, 0.7863, 0.8149], ["O", 0.413, 0.2724, 0.9671], ["O", 0.1398, 0.6658, 0.4453], ["Si", 0.9336, 0.7098, 0.5876], ["Si", 0.0907, 0.5461, 0.8035], ["O", 0.5669, 0.7477, 0.5048], ["O", 0.621, 0.0029, 0.82], ["O", 0.8983, 0.4488, 0.4696], ["O", 0.7078, 0.5043, 0.9015], ["O", 0.8067, 0.0122, 0.7658], ["O", 0.4279, 0.9132, 0.6275], ["O", 0.8418, 0.3944, 0.9671], ["O", 0.0714, 0.3899, 0.6925], ["O", 0.5929, 0.0746, 0.9759], ["O", 0.4979, 0.9846, 0.4991], ["Si", 0.6521, 0.4714, 0.8107], ["Si", 0.0552, 0.963, 0.8523], ["Si", 0.5024, 0.0122, 0.9455], ["O", 0.5235, 0.4561, 0.6409], ["Si", 0.9898, 0.7051, 0.8607], ["Si", 0.6723, 0.0286, 0.7756], ["O", 0.9543, 0.2253, 0.9398], ["O", 0.1687, 0.3923, 0.9084], ["N", 0.9379, 0.9103, 0.4902], ["O", 0.5621, 0.9158, 0.9187], ["O", 0.2353, 0.9096, 0.5782], ["O", 0.7811, 0.2967, 0.8987], ["O", 0.7591, 0.3003, 0.4998], ["Si", 0.0615, 0.5032, 0.7192], ["O", 0.2296, 0.8136, 0.7804], ["N", 0.1543, 0.2004, 0.5574], ["Si", 0.2995, 0.4293, 0.903], ["O", 0.6907, 0.8813, 0.6575], ["Si", 0.1198, 0.129, 0.7494], ["Si", 0.7266, 0.1854, 0.5264], ["Si", 0.7025, 0.0146, 0.6635], ["N", 0.11, 0.835, 0.9467], ["O", 0.7233, 0.8345, 0.9614], ["O", 0.9774, 0.6779, 0.4919], ["O", 0.366, 0.312, 0.8933], ["N", 0.4152, 0.7019, 0.7577], ["O", 0.0143, 0.6526, 0.8183], ["O", 0.597, 0.1414, 0.4502], ["Si", 0.0783, 0.217, 0.5162], ["O", 0.831, 0.2305, 0.8122], ["N", 0.1322, 0.0665, 0.9724], ["O", 0.4121, 0.8111, 0.5542], ["O", 0.4476, 0.6088, 0.5927], ["N", 0.7003, 0.3903, 0.772], ["N", 0.1766, 0.2622, 0.4855], ["Si", 0.1035, 0.9736, 0.9384], ["O", 0.2269, 0.4832, 0.6488], ["O", 0.6273, 0.3801, 0.8452], ["Si", 0.8495, 0.1075, 0.5947], ["O", 0.302, 0.5171, 0.867], ["O", 0.5742, 0.3128, 0.9157], ["Si", 0.9047, 0.023, 0.5169], ["O", 0.7611, 0.6547, 0.6876], ["Si", 0.3726, 0.9231, 0.585], ["O", 0.1864, 0.9474, 0.8383], ["O", 0.15, 0.6324, 0.9661], ["O", 0.4228, 0.1635, 0.7291], ["O", 0.2159, 0.5917, 0.7917], ["O", 0.4814, 0.6109, 0.892], ["N", 0.6428, 0.1621, 0.7593], ["O", 0.6751, 0.7236, 0.8943], ["O", 0.6941, 0.5608, 0.5095], ["O", 0.7922, 0.2056, 0.5667], ["Si", 0.1171, 0.6665, 0.4919], ["O", 0.9111, 0.8043, 0.4271], ["O", 0.3686, 0.614, 0.5204], ["O", 0.1697, 0.7744, 0.5157], ["O", 0.3533, 0.7067, 0.8335], ["O", 0.0461, 0.377, 0.6133], ["O", 0.071, 0.2136, 0.7812], ["O", 0.5473, 0.7255, 0.6939], ["O", 0.1779, 0.2498, 0.6429], ["N", 0.3583, 0.5038, 0.9422], ["O", 0.0358, 0.489, 0.7649], ["O", 0.0041, 0.108, 0.5012], ["Si", 0.254, 0.9404, 0.7973], ["Si", 0.4524, 0.2519, 0.9229], ["Si", 0.3245, 0.1806, 0.6955], ["Si", 0.6717, 0.3722, 0.8895], ["O", 0.2889, 0.7176, 0.9075], ["Si", 0.5633, 0.5579, 0.6119], ["O", 0.8891, 0.0085, 0.5633], ["O", 0.3916, 0.9507, 0.805], ["O", 0.8749, 0.7551, 0.6261], ["N", 0.3493, 0.4531, 0.461], ["Al", 0.2736, 0.2618, 0.5293], ["O", 0.8448, 0.2223, 0.7378], ["O", 0.5795, 0.9365, 0.7575], ["O", 0.388, 0.1822, 0.5122], ["O", 0.0075, 0.5963, 0.5865], ["O", 0.0075, 0.0685, 0.7288], ["O", 0.8482, 0.4569, 0.5505], ["O", 0.4286, 0.0336, 0.5664], ["Si", 0.8843, 0.336, 0.9273], ["O", 0.4093, 0.9416, 0.9733], ["Si", 0.5409, 0.6818, 0.7842], ["O", 0.9776, 0.3114, 0.5254], ["Si", 0.2842, 0.5514, 0.6857], ["Al", 0.9438, 0.4707, 0.5971], ["O", 0.0308, 0.8028, 0.5739], ["O", 0.5419, 0.5513, 0.8003], ["O", 0.5231, 0.7198, 0.9516], ["O", 0.6482, 0.5062, 0.5788], ["O", 0.0704, 0.0144, 0.8967], ["Si", 0.8715, 0.0869, 0.7309], ["O", 0.9603, 0.1556, 0.6147], ["O", 0.0919, 0.4592, 0.839], ["O", 0.6185, 0.6271, 0.4412], ["Si", 0.7476, 0.5583, 0.5525], ["Si", 0.8444, 0.5367, 0.6786], ["Al", 0.4566, 0.8405, 0.5019], ["O", 0.3842, 0.8475, 0.4575], ["O", 0.3129, 0.4023, 0.5388], ["Si", 0.4854, 0.578, 0.9385], ["Si", 0.2994, 0.6993, 0.7895], ["N", 0.5694, 0.0618, 0.681], ["O", 0.9606, 0.5756, 0.6989], ["O", 0.4058, 0.8847, 0.702], ["Si", 0.629, 0.7988, 0.9297], ["O", 0.166, 0.5452, 0.5059], ["Si", 0.6437, 0.6533, 0.7142], ["Si", 0.1372, 0.3768, 0.651], ["O", 0.335, 0.0679, 0.6687], ["O", 0.0371, 0.2576, 0.8605], ["Si", 0.1618, 0.7124, 0.9261]]}, "definitions": "The barrier for holes is the channel's valence edge less the insulator's, and that for electrons is the insulator's conduction edge less the channel's. By our own rule, the glass's valence edge passes over one filled level for every 20 anions, which in oxides usually puts it 0.2 to 0.7 eV under the highest, and with nitrogen can put it further. Its conduction edge passes over up to as many empty levels that are spread over fewer than ten atoms.", "run_times": ["r²SCAN and HSE06 on the channel's crystal in our DFT code (8 atoms): 28 s on 16 vCPUs (AMD EPYC).", "melt, quench and vibrations of the glass with PET-MAD, 6 runs (117 atoms): 2,857 to 3,039 s each on 4 vCPUs (AMD EPYC).", "r²SCAN relaxation of the glass in our DFT code, 6 runs (117 atoms): 100 to 266 s each on 16 vCPUs (AMD EPYC, Intel Xeon).", "levels of the glass in our DFT code, once with HSE06 and twice with dielectric-dependent PBE0, 6 runs (117 atoms): 205 to 927 s each on 16 vCPUs (AMD EPYC, Intel Xeon).", "melt and quench of the insulator on the channel with PET-MAD, 10 runs (265 atoms): 880 to 2,311 s each on 16 vCPUs (AMD EPYC, Intel Xeon).", "r²SCAN relaxation of the stack in our DFT code, 10 runs (265 atoms): 203 to 427 s each on 16 vCPUs (AMD EPYC, Intel Xeon)."]}